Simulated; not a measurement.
{"formula": "FrAmO2(NO3)3", "space_group": "R-3c", "property": "Bader charges", "method": {"name": "r²SCAN, with Bader's analysis of the density", "program": "our DFT code", "known_error": "In our tests on over 100 crystals, our DFT code's and VASP's mean charges of an element differed by 0.01 e in the median, and by about 0.3 e at most, in perchlorates, where our DFT code's match a calculation with all the electrons."}, "notes": ["Sites are numbered by element in the order of the structure's list, and are given only where an element's atoms differ by 0.05 e or more.", "A Bader charge is not an oxidation state: in a salt it's usually smaller, and in an alloy it also counts how the atoms share the space.", "Our own script averages the atoms' charges, and gives any maximum of the density on a bond between two like atoms of a non-metal or metalloid to those atoms.", "The values leave out spin–orbit coupling.", "The remaining notes are on the crystal's structure and ground state.", "Nearly all the compounds of Am and Fr from which the hull is built are copies of like elements' compounds, so a missing competing phase is likelier than usual.", "A partly filled 5f shell has several states in r²SCAN, and a calculation can end in one that is up to 0.1 eV per atom above the lowest, with another gap and another ranking of the magnetic orders. In our tests against measurement, r²SCAN bound trivalent americium too weakly, by about 0.8 eV for each Am atom, and tetravalent by 0.4. So it can make americium divalent where it really isn't.", "The ground state's moments on americium are the spins alone, without the orbital moments that spin–orbit coupling brings. In trivalent americium, the usual kind, the orbital moment cancels the spin, so americium may really have no moment.", "r²SCAN puts the filled 5f levels of americium too high and the empty ones too low, so the real gap may be much wider than r²SCAN's, as it was by 1.5 to 2 eV in our tests of three dioxides.", "With spin–orbit coupling a gap in r²SCAN is usually too narrow, so it needn't be nearer the real one than the gap without.", "r²SCAN can choose the wrong magnetic order, or give one to a crystal that really has none."], "caution": "The crystal's structure or ground state is in some doubt; see the notes after the results.", "structure": {"cell": {"a": 9.685, "c": 19.919}, "sites": [["Fr", "6b", 0, 0, 0], ["Am", "6a", 0, 0, 0.25], ["N", "18e", 0.2982, 0, 0.25], ["O", "12c", 0, 0, 0.1634], ["O", "18e", 0.4237, 0, 0.25], ["O", "36f", 0.0409, 0.5024, 0.9134]], "relaxed_in": "r²SCAN", "starting_structure": "a guess, made by putting other elements into another crystal's structure, with its cell estimated from like compounds, by learned potentials and a fit to DFT's volumes"}, "values": {"mean_charges_e": {"Fr": 0.96, "Am": 2.59, "N": 0.89, "O": -0.56}, "charges_of_unlike_sites_e": {"O1": -0.7, "O2": -0.48, "O3": -0.56}, "mean_basin_volumes_Å3": {"Fr": 40.2, "Am": 14.1, "N": 6.1, "O": 16.7}}, "ground_state": {"method": "r²SCAN", "program": "our DFT code", "energy_above_hull_meV_per_atom": 0, "magnetic_order": "ferromagnetic", "kind_of_order_is_decided_in_this_method": false}, "notes_on_the_results": {"notes": ["The basins leave out 5% of the cell, where the density is under 0.001 electrons per bohr³.", "The remaining notes are on the crystal's structure and ground state.", "The magnetic order is undecided, since the lowest states are too close to rank with confidence."]}, "run_times": {"this_property": ["Our DFT code, r²SCAN single point with Bader charges (32 atoms, 96 k-points, spin-polarised): 57 s on 16 vCPUs (Intel Xeon)."]}}